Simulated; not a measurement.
{"formula": "TlCu(SO4)(OH)", "space_group": "P2_1/m", "property": "refractive index and optical absorption", "method": {"name": "r²SCAN+rVV10 by independent particles, moved to HSE06's gap, without excitons, local fields, phonons or spin–orbit coupling", "program": "dft", "known_error": "We have no test on magnets, and in our tests on 54 other crystals with direct gaps over 1.2 eV, it missed the refractive index measured below the gap by 3% on average."}, "notes": ["The shift exceeds the gap that it corrects, so the strength of the absorption near the edge is uncertain. Where that absorption is strong, the index is uncertain too, even at long wavelengths. In a magnet one shift for all transitions is crude, and those within an ion's own shell, which colour many such crystals, are missing. Its magnetic order, with its orbitals, has less symmetry than the given structure, and so adds to any difference between polarisations. Domains, or warmth, would average that part out. Local fields would lower the index and the absorption most for light polarised perpendicular to its layers. In our tests on four layered semiconductors, that index less the one within the layers was 0.2 to 0.6 too high, so a large birefringence may be half the real one, and a small one many times too small or of the wrong sign. If p, d or f levels of Tl form a band edge, spin–orbit coupling mixes them, which can brighten a weak or forbidden transition, though not one that parity forbids, and can shrink the spread between polarisations.", "The onsets share the error of HSE06's gap. In our tests on nine magnetic oxides of copper, HSE06's gap was always wider than the measured one, by 1.4 eV on average.", "The remaining notes are on the crystal's structure and ground state.", "Without a U, the gap in r²SCAN+rVV10 of a compound with moments on an open d shell can be several times too narrow.", "r²SCAN+rVV10 can choose the wrong magnetic order, or give one to a crystal that really has none."], "structure": {"cell": {"a": 4.442, "b": 5.809, "c": 8.77, "beta": 95.22}, "sites": [["Tl", "2e", 0.114, 0.25, 0.3963], ["Cu", "2a", 0, 0, 0], ["H", "2e", 0.4086, 0.25, 0.1072], ["S", "2e", 0.4864, 0.25, 0.7747], ["O", "2e", 0.1902, 0.25, 0.109], ["O", "2e", 0.6579, 0.25, 0.6396], ["O", "2e", 0.7094, 0.25, 0.9206], ["O", "4f", 0.3039, 0.0396, 0.783]], "relaxed_in": "r²SCAN+rVV10", "starting_structure": "a measured one from the Crystallography Open Database"}, "values": {"refractive_index_at_long_wavelengths": 1.81, "electronic_permittivity": 3.27, "refractive_index_at_589_nm": 1.84, "refractive_index_at_589_nm_by_polarisation": {"at 35° from a": 1.79, "at 40° from c": 1.84, "along b": 1.88}, "birefringence_at_long_wavelengths": 0.079, "birefringence_at_589_nm": 0.092, "abbe_number": 38, "onset_of_direct_absorption_at_1_per_μm_eV": 4.1, "onset_above_band_gap_eV": 0.21, "onset_of_direct_absorption_at_10_per_μm_eV": 4.97, "direct_absorption_at_589_nm_per_μm": 0, "efficiency_of_an_ideal_solar_cell_0.5_μm_thick_by_direct_absorption_percent": 0.0}, "ground_state": {"method": "r²SCAN+rVV10", "program": "dft", "energy_above_hull_meV_per_atom": 0, "magnetic_order": "antiferromagnetic", "kind_of_order_is_decided_in_this_method": false}, "notes_on_the_results": {"notes": ["Every transition is moved up by 2.34 eV, which makes the least direct gap 3.94 eV, as in HSE06. The band gap in HSE06 is 3.89 eV, and without phonons nothing is absorbed between the two.", "The transition across r²SCAN+rVV10's least direct gap is forbidden or nearly so: its Kane energy 2|p|²/m is under 0.01 eV. No transition at that point up to 3.0 eV higher has a mean Kane energy of 1 eV.", "Some polarisation reaches 1 per μm at 4.08 eV, and each has done so by 4.19 eV. But they don't all reach it at once until 4.65 eV.", "Up to 11 eV, the mean ε₂, smoothed, has 5 peaks, of which the lowest in energy and the most prominent are 0.42 at 4.4 eV, 0.90 at 5.8 eV, 2.9 at 8.8 eV and 2.8 at 10.0 eV."]}, "run_times": {"this_property": ["HSE06 single point with band energies (36 atoms, 20 k-points, bands at 8 k-points, spin-polarised): 3.1 min on 16 vCPUs (AMD EPYC).", "r²SCAN+rVV10 single point with independent-particle optics, 2 runs (36 atoms, 108 k-points, spin-polarised): 1.7 min (1 k-point for the optics, 50 empty bands) and 52 min (100 empty bands) on 16 vCPUs (AMD EPYC).", "Together these used 15 vCPU-hours."]}}